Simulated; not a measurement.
{"formula": "SrY5Bi6", "space_group": "C2/m", "property": "Bader charges", "method": {"name": "r²SCAN+rVV10, with Bader's analysis of the density", "program": "our DFT code", "known_error": "In our tests on over 100 crystals, our DFT code's and VASP's mean charges of an element differed by 0.01 e in the median, and by about 0.3 e at most, in perchlorates, where our DFT code's match a calculation with all the electrons."}, "notes": ["A Bader charge is not an oxidation state: in a salt it's usually smaller, and in an alloy it also counts how the atoms share the space.", "Our own script averages the atoms' charges, and gives any maximum of the density on a bond between two like atoms of a non-metal or metalloid to those atoms.", "Electrons between the atoms, as in an electride, count as an atom's unless the density has a maximum there.", "The values leave out spin–orbit coupling."], "structure": {"cell": {"a": 7.792, "b": 13.507, "c": 7.799, "beta": 109.57}, "sites": [["Sr", "2a", 0, 0, 0], ["Y", "2d", 0, 0.5, 0.5], ["Y", "4g", 0, 0.3319, 0], ["Y", "4h", 0, 0.1624, 0.5], ["Bi", "4i", 0.2598, 0, 0.7467], ["Bi", "8j", 0.2419, 0.328, 0.7429]], "relaxed_in": "r²SCAN+rVV10", "starting_structure": "a calculated one from the Alexandria database"}, "values": {"mean_charges_e": {"Sr": 1.36, "Y": 1.7, "Bi": -1.65}, "mean_basin_volumes_Å3": {"Sr": 19.7, "Y": 17.8, "Bi": 46.4}}, "ground_state": {"method": "r²SCAN+rVV10", "program": "our DFT code", "energy_above_hull_meV_per_atom": 25, "magnetic_order": "none"}, "run_times": {"this_property": ["Our DFT code, r²SCAN+rVV10 single point with Bader charges (12 atoms, 294 k-points): 23 s on 16 vCPUs (AMD EPYC)."]}}